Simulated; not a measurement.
{"formula": "Ta2CSe2", "space_group": "R-3m", "property": "optical response and colour of a metal", "method": {"name": "r²SCAN+rVV10", "program": "our DFT code", "known_error": "In our tests on 21 metals, its reflectance near 633 nm missed the measured one by 4 percentage points in the median, but by 19 to 28 in copper, TiN and AuAl₂, and in an earlier test by 38 in VN."}, "notes": ["The spectrum is that of independent particles, without local fields or spin–orbit coupling. The free electrons' damping isn't calculated, but taken as 0.1 eV. The transitions between bands are smeared by 0.1 eV, and their lifetimes, which would smooth peaks and dips, are left out.", "A reflectance is a flat surface's at normal incidence, and the colour is that of its mirror reflection in daylight. They and ε are means over polarisations. The film is free-standing and has that mean ε, and the sunlight is AM1.5G. The sphere is far smaller than the wavelength, and a value for a range is a mean over photon energy. The dip is the lowest clear local minimum from 390 to 750 nm, and its place is only rough.", "Local fields would change ε most for light polarised perpendicular to its layers.", "The lowest plasmon is taken as the first energy at which ε₁ rises through zero with an ε₂ under 2, or under 5 if that zero is sharp. The strongest peak of energy loss can lie far higher. Over 8 eV ε₁ often grazes zero, so the plasmon can be many eV wide, and another zero could have counted. Its energy hasn't been tested against measurement."], "caution": "The crystal's structure or ground state is in some doubt; see the notes after the results.", "structure": {"cell": {"a": 3.323, "c": 27.278}, "sites": [["Ta", "6c", 0, 0, 0.3754], ["C", "3a", 0, 0, 0], ["Se", "6c", 0, 0, 0.2264]], "relaxed_in": "r²SCAN+rVV10", "starting_structure": "a calculated one from the Alexandria database"}, "values": {"unscreened_plasma_energy_of_free_electrons_eV": 3.29, "least_unscreened_plasma_energy_over_polarisations_eV": 1.14, "polarisation_of_plasmon_and_onset": "across c", "lowest_plasmon_eV": 21.96, "interband_onset_eV": null, "reflectance_percent": {"450 nm": 31, "550 nm": 31, "633 nm": 43, "650 nm": 43}, "permittivity_at_633_nm": {"ε1": 6.6, "ε2": 7.3}, "dip_in_reflectance": {"wavelength_nm": 480, "reflectance_percent": 31}, "interband_ε2": {"0.5 eV": 43, "0.75 eV": 41, "1 eV": 27, "1.25 eV": 12, "1.5 eV": 7.3, "2 eV": 7.6, "3 eV": 10, "5 eV": 9.7}, "colour_CIELAB": {"L*": 64, "a*": 8, "b*": 2, "C*": 9}, "sunlight_absorbed_by_an_opaque_piece_percent": 52, "daylight_through_a_10_nm_film_percent": 48, "width_of_hyperbolic_range_eV": 0.24, "absorption_of_a_small_sphere_in_water_um2_per_um3": {"400 to 700 nm": 15, "700 to 1350 nm": 6.3}, "mean_interband_ε2_from_800_to_2500_nm": 26}, "ground_state": {"method": "r²SCAN+rVV10", "program": "our DFT code", "energy_above_hull_meV_per_atom": 0, "magnetic_order": "none"}, "notes_on_the_results": {"notes": ["The free electrons' plasma energy is 3.29 eV (4.0 across c and 1.1 along c). The plasmon is given for light polarised across c, where the crystal conducts best. That polarisation's ε₁ first rises through zero at 2.09 eV, but with an ε₂ of 5.6 that is too damped to count as a plasmon. The lowest zero that is sharp, or has little loss, is the plasmon at 21.96 eV.", "Up to 8 eV, the mean ε₂ of the transitions between bands has local peaks of 43 at 0.6 eV and 17 at 4.4 eV. For light polarised across c, the ε₂ of the transitions between bands is already over 1 at 0.3 eV, the lowest energy that is looked at, so no onset is given. A clear window, in which it stays under 1 just above the plasmon, is looked for only where the plasmon lies under 5 eV.", "At 633 nm, by axis, ε is −1.6 + 6.9i across c and 23 + 8.1i along c. Depending on the polarisation, it reflects 42% across c and 44% along c, a contrast of 3 points by the unrounded values.", "Between 0.5 and 5 eV, a small sphere of it in water absorbs with its most prominent peak at 2.04 eV, where its cross-section for each volume is 21 μm² per μm³ and ε is −0.78 + 6.1i for the polarisation that absorbs most. By 5 eV that cross-section has risen further, to 44. The sphere's plasmon needs ε₁ near −3.5 and a small ε₂.", "From 1.25 eV to 1.49 eV the crystal is hyperbolic: ε₁ is negative for one polarisation and positive for another, and in both larger in size than ε₂. The loss matters least at 1.40 eV, where ε is −13 + 13i across c and 16 + 2.1i along c. Its lower end is set by the negative ε₁, and just beyond it ε is −18 + 19i across c. Its upper end is set by the negative ε₁, and just beyond it ε is −10 + 10i across c.", "The remaining notes are on the crystal's structure and ground state.", "The crystal's relaxation moved far from the starting structure.", "The crystal's relaxation began in space group C2/m with 5 atoms in the primitive cell, and ended within 0.03 Å of the higher symmetry of space group R-3m.", "An estimate puts this formula's other structure higher. It rests on a stored DFT result in VASP's r²SCAN+rVV10, shifted by a fit to the scale of our DFT code's r²SCAN+rVV10. Only the shift depends on a structure that a learned potential relaxed."]}, "run_times": {"this_property": ["Our DFT code, r²SCAN+rVV10 single point with independent-particle optics (5 atoms, 676 k-points, 69 bands, k·p interpolation between the k-points): 51 s on 4 vCPUs (AMD EPYC)."]}}